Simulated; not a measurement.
{"formula": "RaSrCuO3", "space_group": "C2/m", "property": "relaxed structure and formation energy", "method": {"name": "r²SCAN+U (U = 3 eV on Cu)", "program": "dft", "known_error": "On oxides, oxysalts and halides of mono- and divalent Cu in our tests, each left out of the fit of its elements' energies, it missed measured formation enthalpies by 0.02 eV per atom on average."}, "notes": ["A learned potential took the relaxation's first steps, and DFT finished it. No distortion of lower symmetry was looked for, except any that an order of spins or orbitals brings, so the crystal may be unstable against one.", "The values with spin–orbit coupling rest on a further run, with no atom moved and the spins started along c. All the others leave it out.", "The hull is built from a list of measured and predicted phases of these elements, in the same method. Most of those were relaxed by a learned potential and then loosely by DFT, which in a few left the potential's cell as it was.", "The energies of the metals with a U, and of O₂, F₂ and Cl₂, each have a shift that is fitted to measured formation enthalpies.", "A label such as O1 counts that element's sites, in the structure's order.", "The formation energy is relative to bcc Ra, fcc Sr (ferromagnetic in r²SCAN, unlike the real metal; the moments lower that metal by about 8 meV per Sr atom), Cu's fitted energy and O₂'s fitted energy.", "Our list of phases has no other structure of this formula, so none was compared.", "Nearly all the compounds of Ra from which the hull is built are copies of like elements' compounds, so a missing competing phase is likelier than usual.", "Radium has no stable isotope, so this crystal is radioactive.", "Its gap is called direct or indirect in the zone of the magnetic cell, which is twice as large as the crystal's primitive cell and folds its bands.", "In our tests on ten oxides and oxychlorides of divalent Cu, the gap in r²SCAN with a U missed measured ones by 0.4 eV on average, and was from 1.0 too narrow to 0.4 too wide.", "r²SCAN+U can choose the wrong magnetic order, or give one to a crystal that really has none."], "caution": "Some of these results are doubtful; see the notes after them.", "values": {"formation_energy_eV_per_atom": -2.212, "energy_above_hull_meV_per_atom": 15, "band_gap_eV": 1.59, "gap_is_direct": true, "least_direct_gap_eV": 1.59, "density_g_per_cm3": 7.18, "volume_Å3_per_atom": 16.38, "magnetic_order": "antiferromagnetic", "kind_of_order_is_decided_in_this_method": true, "net_moment_μB_per_formula_unit": 0.0, "formation_energy_with_spin_orbit_eV_per_atom": -2.214, "band_gap_with_spin_orbit_eV": 1.58, "dimensions_of_bonding": 3, "is_polar": false, "nearest_neighbours_Å": {"Cu–O": 1.95, "Sr–O": 2.52, "Ra–O": 2.69}, "neighbours": {"Ra": "7 O at 2.69 to 2.90 Å", "Sr": "7 O at 2.52 to 2.66 Å", "Cu": "4 O (1 at 1.95, 1 at 1.97 and 2 at 2.02 Å) [CuO₄ square]", "O1": "2 Cu at 2.02 Å (179° apart), 2 Sr at 2.52 and 2.55 Å and 2 Ra at 2.76 and 2.84 Å", "O2": "1 Cu at 1.95 Å, 2 Sr at 2.66 Å and 3 Ra (1 at 2.69 and 2 at 2.90 Å)", "O3": "1 Cu at 1.97 Å, 3 Sr (1 at 2.62 and 2 at 2.65 Å) and 2 Ra at 2.83 Å"}, "shortest_distances_of_other_pairs_Å": {"Sr–Cu": 3.22, "Cu–Cu": 3.35, "Ra–Cu": 3.42, "Ra–Sr": 3.69, "Ra–Ra": 3.77, "Sr–Sr": 3.81}, "lowest_mixture_of_other_formulas": [{"formula": "Ra2CuO3", "space_group": "Immm", "share_of_atoms": 0.5, "formation_energy_eV_per_atom": -2.08, "structure_is_by_analogy": true}, {"formula": "Sr2CuO3", "space_group": "Immm", "share_of_atoms": 0.5, "formation_energy_eV_per_atom": -2.375, "structure_is_from": "the Materials Project"}], "energy_above_that_mixture_meV_per_atom": 15}, "structure": {"cell": {"a": 13.507, "b": 4.032, "c": 7.502, "beta": 105.73}, "sites": [["Ra", "4i", 0.1449, 0, 0.0767], ["Sr", "4i", 0.1464, 0, 0.5692], ["Cu", "4i", 0.5012, 0, 0.2776], ["O", "4i", -0.0005, 0, 0.7232], ["O", "4i", 0.3516, 0, 0.1986], ["O", "4i", 0.3475, 0, 0.6559]], "relaxed_in": "r²SCAN+U (U = 3 eV on Cu)", "before_relaxation": {"source": "a guess, made by putting other elements into another crystal's structure, with its cell estimated from like compounds, by learned potentials and a fit to DFT's volumes", "space_group": "C2/m", "cell": {"a": 13.453, "b": 4.058, "c": 7.483, "beta": 106.2}, "sites": [["Ra", "4i", 0.1417, 0, 0.0793], ["Sr", "4i", 0.144, 0, 0.5685], ["Cu", "4i", 0.4989, 0, 0.2738], ["O", "4i", 0.0013, 0, 0.7257], ["O", "4i", 0.3481, 0, 0.193], ["O", "4i", 0.3476, 0, 0.6565]]}}, "notes_on_the_results": {"notes": ["Through its 7 O, Ra shares faces with 2 Sr, edges with 5 Ra, 2 Sr and 4 Cu, and corners with 6 Sr and 1 Cu. Through its 7 O, Sr shares faces with 2 Ra, edges with 2 Ra, 5 Sr and 4 Cu, and corners with 6 Ra and 1 Cu. Through its 4 O, Cu shares edges with 4 Ra and 4 Sr, and corners with 1 Ra, 1 Sr and 2 Cu (Cu–O–Cu 179°).", "The relaxed crystal is itself among the listed phases, one built by analogy with a form of BaSrCuO₃.", "Occupations of the d shells' natural orbitals, out of 1 for each spin, with U = 3 eV on Cu: Cu, majority 1.00 × 3, 0.98, 0.96 and minority 1.00 × 3, 0.96, 0.51.", "The electrons with a U may settle in several states, and this is the lowest that a search found in this cell."]}, "run_times": {"relaxation_and_ground_state": ["The learned potential PET-MAD, first guess at the structure, which DFT may not use (12 atoms): 12 s on 4 vCPUs (Intel Xeon).", "r²SCAN+U single point, 5 runs (12 atoms): from 33 s to 54 s (both of those: 60 k-points, spin-polarised) on 4 vCPUs (Intel Xeon), summing to 3.5 min.", "r²SCAN+U single point, 21 runs (spin-polarised): from 14 s (12 atoms, 160 k-points, light settings) to 2.3 min (12 atoms, 540 k-points) on 16 vCPUs, summing to 16 min.", "r²SCAN+U search for the lowest filling of the orbitals, 3 runs (spin-polarised, light settings): from 16 s (12 atoms, 16 k-points) to 65 s (24 atoms, 8 k-points) on 4 vCPUs (Intel Xeon), summing to 99 s.", "r²SCAN+U relaxation, 4 runs (spin-polarised): from 2.2 min (24 atoms, 24 k-points, 6 steps) to 7.0 min (12 atoms, 540 k-points, 6 steps) on 16 vCPUs (Intel Xeon), summing to 17 min.", "r²SCAN+U single point with band energies, 3 runs (24 atoms, spin-polarised): from 23 s (18 k-points, bands at 14 k-points) to 3.2 min (120 k-points, bands at 106 k-points) on 16 vCPUs, summing to 6.4 min.", "r²SCAN+U+SOC single point with band energies (24 atoms, 18 k-points, bands at 14 k-points): 4.8 min on 16 vCPUs (Intel Xeon).", "Together these used 12 vCPU-hours."]}}